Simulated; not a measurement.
{"formula": "In2SiTe", "space_group": "I-42d", "property": "Seebeck coefficient against doping and temperature", "of": {"carriers": "holes"}, "method": {"name": "Boltzmann equation at a constant relaxation time, on HSE06's bands with spin–orbit coupling, as our own script fitted them to its levels and r²SCAN's", "program": "The DFT code and BoltzTraP2 26.3.1", "known_error": "In our tests on 16 doped crystals with gaps under 1 eV in r²SCAN, it missed 66 measured coefficients by 20 μV/K in the median, and nine in ten by under 70."}, "notes": ["BoltzTraP2 interpolated the bands from 164 k-points that symmetry leaves distinct, and misses further points near the edges by about 3 meV.", "Each mass is that of one parabolic band with as many holes and the same conductivity or Seebeck coefficient.", "The values without an axis are for grains of all orientations side by side.", "While one sign of carrier conducts, the coefficient depends on how the relaxation time changes with energy, and not on its length. The second set of values has scattering in proportion to the density of states, which in doped crystals missed measurements by more, nearly always falling short, and sometimes had the wrong sign.", "Doping only moves the Fermi level in the static crystal's bands, which is crude at 10²¹ per cm³. Phonon drag and polarons are left out, and whether the crystal can be so doped or so heated isn't calculated.", "The remaining notes are on the crystal's structure and ground state.", "Without spin–orbit coupling, a narrow gap in r²SCAN+rVV10 of a compound of Sb, Te, Hg or Tl can be too wide as well as too narrow.", "With spin–orbit coupling a gap in r²SCAN+rVV10 is usually too narrow, so it needn't be nearer the real one than the gap without."], "caution": "Some of these results are doubtful; see the notes after them.", "structure": {"cell": {"a": 6.312, "c": 12.643}, "sites": [["In", "8d", 0.2011, 0.25, 0.125], ["Si", "4a", 0, 0, 0], ["Te", "4b", 0, 0, 0.5]], "relaxed_in": "r²SCAN+rVV10", "starting_structure": "a calculated one from the Alexandria database"}, "values": {"net_doping_per_cm3": [1e+18, 1e+19, 1e+20, 1e+21], "seebeck_coefficient_microvolt_per_K": {"300 K": [384, 219, 101, 34], "600 K": [536, 344, 178, 69], "900 K": [610, 419, 236, 100]}, "seebeck_coefficient_with_scattering_by_density_of_states_microvolt_per_K": {"300 K": [249, 96, 47, 7], "600 K": [401, 217, 93, 18], "900 K": [409, 297, 137, 33]}, "seebeck_coefficient_by_axis_microvolt_per_K": {"a": {"300 K": [375, 213, 101, 33], "600 K": [533, 341, 176, 66], "900 K": [607, 416, 233, 96]}, "c": {"300 K": [412, 234, 101, 37], "600 K": [546, 352, 181, 75], "900 K": [617, 426, 242, 108]}}, "conductivity_over_relaxation_time_1e18_per_ohm_m_s": {"300 K": [0.075, 0.67, 5.9, 48], "600 K": [0.061, 0.6, 5.7, 47], "900 K": [0.056, 0.56, 5.4, 45]}, "conductivity_over_relaxation_time_by_axis_1e18_per_ohm_m_s": {"a": {"300 K": [0.084, 0.73, 6.2, 49], "600 K": [0.065, 0.64, 5.9, 48], "900 K": [0.059, 0.58, 5.6, 46]}, "c": {"300 K": [0.057, 0.56, 5.4, 47], "600 K": [0.054, 0.54, 5.2, 46], "900 K": [0.051, 0.51, 5.0, 45]}}, "undoped_seebeck_coefficient_microvolt_per_K": {"600 K": -584, "900 K": -394}, "undoped_seebeck_coefficient_with_scattering_by_density_of_states_microvolt_per_K": {"600 K": -829, "900 K": -552}, "undoped_seebeck_coefficient_by_axis_microvolt_per_K": {"a": {"600 K": -577, "900 K": -393}, "c": {"600 K": -599, "900 K": -398}}, "undoped_conductivity_over_relaxation_time_1e18_per_ohm_m_s": {"600 K": 0.00017, "900 K": 0.0083}, "undoped_conductivity_over_relaxation_time_by_axis_1e18_per_ohm_m_s": {"a": {"600 K": 0.00017, "900 K": 0.0086}, "c": {"600 K": 0.00015, "900 K": 0.0077}}, "undoped_carriers_of_each_sign_per_cm3": {"600 K": 440000000000000.0, "900 K": 2.8e+16}, "fermi_level_below_the_valence_band_top_eV": {"300 K": [-0.04, 0.03, 0.14, 0.41], "600 K": [-0.16, -0.04, 0.11, 0.4], "900 K": [-0.31, -0.13, 0.07, 0.38]}, "conductivity_mass_in_electron_masses": {"300 K": [0.38, 0.42, 0.48, 0.58], "600 K": [0.46, 0.47, 0.5, 0.6], "900 K": [0.5, 0.51, 0.52, 0.62]}, "seebeck_mass_in_electron_masses": {"300 K": [0.43, 0.52, 0.78, 1.1], "600 K": [0.7, 0.72, 0.85, 1.2], "900 K": [0.86, 0.87, 0.94, 1.2]}, "highest_power_factor_over_relaxation_time_1e10_W_per_m_K2_s": {"300 K": 6.2, "600 K": 22, "900 K": 46}, "doping_at_that_power_factor_per_cm3": {"300 K": 3e+20, "600 K": 7e+20, "900 K": 1e+21}, "seebeck_coefficient_at_that_power_factor_microvolt_per_K": {"300 K": 60, "600 K": 83, "900 K": 102}, "with_a_coefficient_of_at_least_100_microvolt_per_K": {"highest_power_factor_over_relaxation_time_1e10_W_per_m_K2_s": {"300 K": 6.0, "600 K": 22}, "doping_at_that_power_factor_per_cm3": {"300 K": 1e+20, "600 K": 4e+20}, "seebeck_coefficient_at_that_power_factor_microvolt_per_K": {"300 K": 101, "600 K": 102}}, "gap_of_these_bands_eV": 0.98}, "ground_state": {"method": "r²SCAN+rVV10", "program": "dft", "energy_above_hull_meV_per_atom": 81, "magnetic_order": "none"}, "notes_on_the_results": {"notes": ["The bands are r²SCAN's, corrected by a fit to HSE06's own levels at 46 k-points. Near the edges the fit misses a point that is left out of it by about 2 meV, on average.", "The bands have a gap of 0.98 eV, against a gap of 0.73 eV in r²SCAN with spin–orbit coupling. HSE06 was made self-consistent on a thin k-mesh, which can widen a narrow gap by about 0.05 eV.", "Within 0.3 eV of their top, the valence bands have maxima at Γ (one valley) and at Γ (one valley, 0.08 eV lower).", "The undoped values hang on the gap, and the coefficient above all on the assumption that electrons and holes have the same relaxation time. At 600 and 900 K they hold only for a perfect crystal, since a real one's defects can outnumber so few carriers. At 600 K the coefficient can be tens of μV/K off, since the sums count no state over 18 kT from the Fermi level. At 300 K the gap is too wide for the sums to give them.", "The highest power factor is sought among the dopings of 10¹⁷ to 10²¹ per cm³ that give the coefficient the carriers' own sign, and leave the Fermi level within 0.5 eV of the gap. At 300 and 600 K its coefficient is under 100 μV/K in size, so the carriers' own conduction of heat would leave a poor thermoelectric."]}, "run_times": {"this_property": ["r²SCAN single point, 2 runs (8 atoms): 7 s (36 k-points) and 9 s (147 k-points) on 4 vCPUs (AMD EPYC).", "r²SCAN single point with band energies, 4 runs (8 atoms, 5×5×5 k-mesh): from 7 s (bands at 11 k-points) to 19 s (bands at 61 k-points) on 4 vCPUs (AMD EPYC), summing to 50 s.", "r²SCAN+SOC single point with band energies, 4 runs (8 atoms, 75 k-points): from 12 s (bands at 17 k-points) to 35 s (bands at 87 k-points) on 16 vCPUs (AMD EPYC), summing to 86 s.", "r²SCAN+SOC single point with band energies, 3 runs (8 atoms, 75 k-points): from 16 s (bands at 5 k-points) to 21 s (bands at 4 k-points) on 4 vCPUs (AMD EPYC), summing to 58 s.", "Gaussian-process model of a hybrid's correction to the bands, 3 runs: 1 s each on 4 vCPUs (AMD EPYC), summing to 3 s.", "HSE06+SOC single point with band energies, 2 runs (8 atoms, 16 k-points, light settings): 93 s (bands at 18 k-points) and 2.3 min (bands at 23 k-points) on 16 vCPUs (AMD EPYC).", "BoltzTraP2, band interpolation and Boltzmann transport (8 atoms, 14 bands, 164 irreducible k-points): 8 s on 4 vCPUs (AMD EPYC).", "BoltzTraP2, band interpolation and search for valleys (8 atoms, 14 bands, 164 irreducible k-points): 9 s on 4 vCPUs (AMD EPYC).", "Together these used 94 vCPU-minutes."]}}